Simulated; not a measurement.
{"formula": "YInSe2", "space_group": "R3m", "property": "Raman spectrum", "method": {"name": "harmonic modes at Γ, from force constants by displacements in r²SCAN+rVV10, and Born charges and Raman tensors by perturbation theory in r²SCAN, with Placzek's formula for a powder's areas at 532 nm and 300 K, off resonance", "program": "The DFT code, with our own scripts for the modes, their symmetries and their areas", "known_error": "In our tests on 40 insulators, half of 110 measured Raman lines were met within 1.4%, and nine in ten within 7%; the line of largest area was the one that is measured strongest in 8 of 10 crystals (whose spectra we took from memory), and no efficiency was set against a measured one."}, "notes": ["Strongest means of largest area. Widths aren't calculated, and a narrow line may stand taller.", "Only a few kinds of bond are examined in naming a mode's motion, so it may also stretch others.", "Stability away from Γ wasn't calculated."], "caution": "Some of these results are doubtful; see the notes after them.", "structure": {"cell": {"a": 4.089, "c": 23.401}, "sites": [["Y", "3a", 0, 0, 0], ["In", "3a", 0, 0, 0.1694], ["Se", "3a", 0, 0, 0.4019], ["Se", "3a", 0, 0, 0.5967]], "relaxed_in": "r²SCAN+rVV10", "starting_structure": "a calculated one from the Alexandria database"}, "values": {"lines_allowed_by_symmetry": 6, "strongest_line_cm-1": 163, "strongest_line_percent_of_area": 57, "strongest_line_efficiency_1e-9_per_cm_per_sr": 2400, "total_efficiency_1e-9_per_cm_per_sr": 4200, "lines": [{"frequency_cm-1": 43, "symmetry": "E", "area_percent_of_strongest": null, "kinetic_energy_and_motion": "In 68%, Se 18%"}, {"frequency_cm-1": 60, "symmetry": "A1", "area_percent_of_strongest": 25, "kinetic_energy_and_motion": "In 61%, Se 39%"}, {"frequency_cm-1": 125, "symmetry": "E", "area_percent_of_strongest": 12, "kinetic_energy_and_motion": "Se 100%"}, {"frequency_cm-1": 149, "symmetry": "E", "area_percent_of_strongest": 30, "kinetic_energy_and_motion": "Y 61%, Se 39%; stretches Y–Se"}, {"frequency_cm-1": 163, "symmetry": "A1", "area_percent_of_strongest": 100, "kinetic_energy_and_motion": "Se 100%"}, {"frequency_cm-1": 201, "symmetry": "A1", "area_percent_of_strongest": 10, "kinetic_energy_and_motion": "Y 75%, Se 18%; stretches Y–Se"}], "optical_modes_by_where_symmetry_allows_them": {"Raman and infrared": "3A1 + 3E"}, "mean_electronic_permittivity": 8.82}, "ground_state": {"method": "r²SCAN+rVV10", "program": "dft", "energy_above_hull_meV_per_atom": 54, "magnetic_order": "none"}, "notes_on_the_results": {"notes": ["Its lines under 50 cm⁻¹ aren't counted among the strongest, in the shares or in the efficiencies. They lie close to the laser's own line, and their areas go nearly as the inverse square of an unsure frequency. As calculated, and in percent of the strongest line above 50 cm⁻¹, the area is 235 at 43 cm⁻¹.", "In the vibration at 163 cm⁻¹, with the largest move of an atom taken as 0.1 Å, the first-order changes of length include +0.05 to +0.06 Å for Y–Se (2.85 to 2.87 Å long).", "For the three strongest lines above 50 cm⁻¹, the sites with at least 15% of the kinetic energy are: Se2 (55%) and Se1 (45%) in the A1 line at 163 cm⁻¹; Y (61%) and Se1 (24%) in the E line at 149 cm⁻¹; In (61%), Se1 (21%) and Se2 (17%) in the A1 line at 60 cm⁻¹. An element's sites are numbered in the structure's order.", "With a least direct gap of only 2.00 eV in r²SCAN+rVV10, the Raman strengths are rough, and in our test a gap of 1.2 eV gave ZnO the wrong strongest line. They grow fast as a gap narrows, so any error in the gap shows in them, and a laser of 2.33 eV that is near the real gap, or above it, gives other strengths, by resonance.", "Polar modes are given at their transverse frequencies, with only the Raman area that is scattered within about 15 cm⁻¹ of those. Their longitudinal and oblique waves scatter at other frequencies, up to 232 cm⁻¹, and are left out of the lines, the total and the shares.", "The remaining notes are on the crystal's structure and ground state.", "Another structure of this formula, one built by analogy with a form of TlYSe₂, in space group R-3m, lies 20 meV per atom below the crystal.", "At its size, the gap in r²SCAN+rVV10 is typically 20 to 40% too narrow, by our tests, and can be under half the real one."]}, "run_times": {"this_property": ["r²SCAN+rVV10 finite-difference Γ-point phonons with their ground state (4 atoms, 196 k-points): 19 s on 16 vCPUs (Intel Xeon).", "r²SCAN DFPT permittivity and Born charges with their ground state (4 atoms, 196 k-points, further k-points of its own for the field's response): 78 s on 4 vCPUs (Intel Xeon).", "r²SCAN DFPT Raman tensors and χ⁽²⁾ with their ground state (4 atoms, 6×6×6 k-mesh, 10×10×10 k-mesh for the density and further k-points of its own for the field's response): 85 s on 16 vCPUs (Intel Xeon).", "Together these used 33 vCPU-minutes."]}}